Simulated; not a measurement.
{"formula": "LaCuC", "space_group": "C2/m", "property": "relaxed structure and formation energy", "method": {"name": "r²SCAN", "program": "dft", "known_error": "On alloys and other crystals with few anions or none in our tests, it missed measured formation enthalpies by 0.05 eV per atom and volumes by 1.5% on average. Its competing phases and elements may have used any of our builds. Put on one zero, their energies agreed within 0.13 meV per atom in nine of ten, but about one magnetic run in fifty ended in another state."}, "notes": ["A learned potential took the relaxation's first steps, and DFT finished it. No distortion of lower symmetry was looked for, except any that an order of spins or orbitals brings, so the crystal may be unstable against one.", "The hull is built from a list of measured and predicted phases of these elements, in the same method. Most of those were relaxed by a learned potential and then loosely by DFT, which in a few left the potential's cell as it was.", "In our tests the cohesive energies of 22 transition metals missed by 0.4 eV per atom on average, and a compound carries its elements' errors in proportion.", "The states at the Fermi level are averaged over about 0.1 eV.", "The formation energy is relative to double hcp La, fcc Cu and graphite.", "Our list of phases has no other structure of this formula, so none was compared."], "structure": {"cell": {"a": 7.521, "b": 4.016, "c": 7.728, "beta": 104.04}, "sites": [["La", "4i", 0.0812, 0, 0.288], ["Cu", "4i", 0.3399, 0, 0.0059], ["C", "4i", 0.415, 0, 0.4517]], "relaxed_in": "r²SCAN", "before_relaxation": {"source": "a calculated one from the Alexandria database", "space_group": "C2/m", "cell": {"a": 7.566, "b": 4.044, "c": 7.667, "beta": 104.46}, "sites": [["La", "4i", 0.0812, 0, 0.2903], ["Cu", "4i", 0.3401, 0, 0.0069], ["C", "4i", 0.414, 0, 0.4521]]}}, "values": {"formation_energy_eV_per_atom": -0.231, "energy_above_hull_meV_per_atom": 28, "cohesive_energy_eV_per_atom": 5.38, "band_gap_eV": 0.0, "states_at_fermi_level_per_eV_per_atom": 0.56, "unenhanced_sommerfeld_coefficient_mJ_per_K2_per_mol_of_atoms": 1.32, "density_g_per_cm3": 6.29, "volume_Å3_per_atom": 18.87, "magnetic_order": "none", "dimensions_of_bonding": 3, "is_polar": false, "nearest_neighbours_Å": {"C–C": 1.31, "Cu–Cu": 2.41, "La–C": 2.52}, "neighbours": {"La": "5 C (1 at 2.52, 2 at 2.82 and 2 at 2.84 Å), 6 Cu (4 at 3.19, 1 at 3.25 and 1 at 3.42 Å) and 3 La (1 at 3.76 and 2 at 4.02 Å)", "Cu": "3 Cu (2 at 2.41 and 1 at 2.43 Å) and 6 La (4 at 3.19, 1 at 3.25 and 1 at 3.42 Å)", "C": "1 C at 1.31 Å and 5 La (1 at 2.52, 2 at 2.82 and 2 at 2.84 Å)"}, "lowest_mixture_of_other_formulas": [{"formula": "LaCu2", "space_group": "P6/mmm", "share_of_atoms": 0.5, "formation_energy_eV_per_atom": -0.195, "structure_is_from": "the Materials Project"}, {"formula": "LaC2", "space_group": "C2/c", "share_of_atoms": 0.5, "formation_energy_eV_per_atom": -0.324, "structure_is_from": "Alexandria"}], "energy_above_that_mixture_meV_per_atom": 28}, "notes_on_the_results": {"notes": ["Through its 5 C, La shares a face with 1 La, edges with 6 La, and corners with 4 La (La–C–La 106°). That count leaves out Cu.", "The LaC₂ in the mixture lies 2 meV per atom below a measured form, which is in space group I4/mmm (COD 4124622).", "No lower state came from starting with parallel or opposed spins."]}, "run_times": {"relaxation_and_ground_state": ["The learned potential PET-MAD, first guess at the structure, which DFT may not use (6 atoms): 24 s on 4 vCPUs (Intel Xeon).", "r²SCAN single point, 10 runs (6 atoms): from 10 s (72 k-points, spin-polarised) to 30 s (288 k-points, spin-polarised, light settings) on 4 vCPUs (AMD EPYC), summing to 2.7 min.", "r²SCAN single point, 4 runs (12 atoms, spin-polarised, light settings): from 10 s (160 k-points) to 15 s (150 k-points) on 16 vCPUs (AMD EPYC), summing to 50 s.", "r²SCAN relaxation (6 atoms, 324 k-points, 7 steps): 12 s on 16 vCPUs (AMD EPYC).", "r²SCAN single point with band energies (6 atoms, 400 k-points, bands at 501 k-points): 10 s on 16 vCPUs (AMD EPYC).", "Together these used 32 vCPU-minutes."]}}